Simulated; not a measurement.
{"material": "amorphous Si₀.₉La₀.₁O₁.₄₂N₀.₃₅ on GaAs", "family": "amorphous insulators on silicon, germanium and other cubic channels", "design": {"channel": "GaAs", "host": "Si", "guest": "La", "share": 0.1, "nitrogen": 0.2}, "what": "band alignment of amorphous Si₀.₉La₀.₁O₁.₄₂N₀.₃₅ and GaAs(001), as the mean of 10 stacks", "method": "A stack is periodic, with two abrupt interfaces on GaAs(001), and has no native oxide, interlayer, hydrogen or fixed charge. Both of the channel's faces end in Ga. The insulator has just enough extra anions to take the electrons of the faces' cut bonds. The insulator was melted and quenched between the faces by the learned potential PET-MAD, with every mass set to 25 u, under restraints that keep the channel whole, its back bonds free of anions, the anions apart and the film unpolarised. Then r²SCAN relaxed it for up to about eight steps at one k-point, with the channel's inner planes held, and lined up the two sides by the potentials at their atoms. The insulator's edges are medians over 6 cells of the glass alone, which PET-MAD quenched and r²SCAN relaxed. They are from PBE0 with 1/ε∞ of exact exchange, in one snapshot of PET-MAD's zero-point and 300 K vibrations. The channel's edges are HSE06's at r²SCAN's lattice, with the valence edge raised as spin–orbit coupling raises r²SCAN's. The code is our DFT code, but for the channel's lattice and spin–orbit shift and the glass's ε∞, which are VASP's. The optical permittivity is from r²SCAN in VASP.", "check_against_measurements": {"summary": "This method failed its check, against internal photoemission from one group on 12 channels and photoemission from seven groups on silicon. Between channels, a change in the insulator's conduction edge over the channel's valence edge was 0.68 eV off (root mean square), where 0.5 was allowed and predicting no change gives 0.70. A change of insulator was 0.69 eV off for electrons, against 0.64, and 0.87 for holes, against 0.92. Without silica, both were about twice as far off as predicting no change. Against internal photoemission, the conduction edges of insulators other than silica lay 0.5 eV too low on silicon, on average, and 0.5 eV too high on germanium. Barriers for holes were 0.7 eV too high on average, and Al₂O₃'s and HfO₂'s on silicon 0.9 to 2.3 eV too high. Nine of the alloy channels weren't compared, SiGe among them. The channel's gap, which the barrier for electrons subtracts, is unchecked, as are the density, the permittivity and the bonds.", "properties": {}}, "caveats": ["The potential feels no long-range field, and it sets where the ions near the interface end up, and so the interface's dipole. Melting eight pairs again in r²SCAN moved their mean barriers by up to 0.7 eV, and the standard errors leave that out.", "A stack has a gap if r²SCAN gives it over 0.3 eV at its one k-point. The others are averaged in, and the mean is unsound if they are the majority.", "By our own rule, a cell is partly crystallised if its cations' strongest Bragg peak is over half a perfect crystal's. Glassy ones have 0.15 to 0.4 of it, and some lie between.", "The hybrid's gaps of these glasses can miss those of real films by about 2 eV either way. Silica's is 9.9 eV against a measured 8.9 (Afanas'ev and Stesmans, 2000)."], "percent_of_stacks_with_a_gap": 80.0, "channel_gap_ev": 1.231, "values": {"electron_barrier_ev": 3.13, "hole_barrier_ev": 2.609, "insulator_gap_ev": 6.97, "density_g_cm3": 2.779, "optical_permittivity": 2.592}, "standard_errors_of_sampling": {"electron_barrier_ev": 0.231, "hole_barrier_ev": 0.209, "insulator_gap_ev": 0.195, "density_g_cm3": 0.026, "optical_permittivity": 0.013}, "standard_deviation_between_stacks_ev": 0.542, "with_the_glass_edges_from": {"r2scan": {"electron_barrier_ev": 2.138, "hole_barrier_ev": 0.88}, "hse06": {"electron_barrier_ev": 2.691, "hole_barrier_ev": 1.603}, "dielectric_dependent_pbe0_at_rest": {"electron_barrier_ev": 3.481, "hole_barrier_ev": 2.801}}, "partly_crystallised_but_counted_with_the_rest": {"stacks": "0 of 10", "cells_of_the_glass": "0 of 6"}, "definitions": "The barrier for holes is the channel's valence edge less the insulator's, and that for electrons is the insulator's conduction edge less the channel's. By our own rule, the glass's valence edge passes over one filled level for every 20 anions, which in oxides usually puts it 0.2 to 0.7 eV under the highest, and with nitrogen can put it further. Its conduction edge passes over up to as many empty levels that are spread over fewer than ten atoms.", "run_times": ["r²SCAN and HSE06 on the channel's crystal in our DFT code (8 atoms): 46 s on 16 vCPUs (Intel Xeon).", "melt, quench and vibrations of the glass with PET-MAD, 6 runs (111 atoms): 949 to 2,438 s each on 4 vCPUs (AMD EPYC, Intel Xeon).", "r²SCAN relaxation of the glass in our DFT code, 6 runs (111 atoms): 104 to 341 s each on 16 vCPUs (AMD EPYC, Intel Xeon).", "levels of the glass in our DFT code, once with HSE06 and twice with dielectric-dependent PBE0, 6 runs (111 atoms): 205 to 1,278 s each on 16 vCPUs (AMD EPYC, Intel Xeon).", "melt and quench of the insulator on the channel with PET-MAD, 10 runs (246 atoms): 539 to 1,378 s each on 16 vCPUs (AMD EPYC, Intel Xeon).", "r²SCAN relaxation of the stack in our DFT code, 10 runs (246 atoms): 223 to 538 s each on 16 vCPUs (AMD EPYC, Intel Xeon)."]}